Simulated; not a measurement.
{"material": "amorphous Sb₄₁Se₅₉", "family": "infrared chalcogenide glasses", "design": {"base": "Se", "second": "Sb", "second_percent": 41, "third": null, "third_percent": 0, "fourth": null, "fourth_percent": 0}, "nominal_atomic_percent": {"Sb": 41.0, "Se": 59.0}, "method": "One cell of this glass, which learned potentials quenched from the melt and DFT then relaxed. One cell's values scatter about the glass's. The melts were cooled under a load, which was chosen to bring six trial glasses near their measured densities. So fast a quench leaves more disorder than a real glass has, and the composition may really crystallise or unmix. VASP then calculated the cells in r²SCAN+rVV10 at one k-point, without spin. A cell counts as relaxed if no force is over 0.15 eV/Å. A learned potential proposes how the ions follow a strain or a field, and directions in which it slides are pinned. That can leave one cell's modulus a fifth too high. The moduli are Voigt's averages, an upper bound. Neighbours are counted within 0.4 Å of the sum of their covalent radii but not across four-membered rings, and their means are over the atoms. The mean bond length averages each kind of bond's median. The formation energy is from the elements' crystals and molecules, whose runs had their own cutoff and k-meshes, with no correction. The electrons' responses are plain r²SCAN's. The spectrum is of independent electrons on a finer mesh, with the empty bands raised by HSE06's shift. Tauc's line is fitted where α is 100,000 to 400,000 per cm. The index is at 1550 nm, from that spectrum alone. The index leaves out the defects' absorption, below the Tauc gap or under 0.25 eV in r²SCAN. A nearly gapless cell's index can be a fifth from the others'.", "check_against_measurements": {"summary": "Against measurements on chalcogenide films and glasses, this method's mean error, and its root-mean-square error in a change, were: density 3% low and 4% (32 cases, and 1 with no value); Young's modulus 14% low and 20% (32 cases); index 7% high and 11% (18 cases); dielectric constant κ 4% high and 24% (8 cases, and 2 with no value); Tauc gap 22% low and 29% (27 cases). Over amorphous materials of all sorts, they were 1% high and 2% for 50 bond lengths, and 1% high and 13% for 53 coordination numbers. Between like materials the Tauc gap did no better than predicting no change. There were too few cases to judge dielectric constant κ. No formation energy or thermal conductivity was compared.", "properties": {"density": {"bar": "met", "least_change_taken_as_resolved": "10%"}, "Young's modulus": {"bar": "missed, with an error in a change of 20%, against a bar of 13% and 44% for predicting no change", "least_change_taken_as_resolved": "22%"}, "refractive index": {"bar": "missed, with an error in a change of 11%, against a bar of 3.5% and 22% for predicting no change", "least_change_taken_as_resolved": "13%"}, "mean bond length": {"bar": "missed, with an error in a change of 2.7% among films, against a bar of 2% and 22% for predicting no change", "least_change_taken_as_resolved": "4%"}, "mean coordination number": {"bar": "missed, with an error in a change of 13% (15% among films), against a bar of 10% and 69% for predicting no change", "least_change_taken_as_resolved": "17%"}}, "failed": {"Tauc gap, between like materials": "an error in a change of 29%, against a bar of 9% and 24% for predicting no change"}}, "atoms_in_the_cell": {"Sb": 42, "Se": 60}, "density_g_per_cm3": 5.193, "mean_coordination": 2.451, "mean_bond_length_angstrom": 2.643, "formation_energy_ev_per_atom": -0.183, "failures": ["It gave no elastic constants. They came out unstable, which this method's noise can cause."], "structure_from_the_learned_potential": {"cubic_cell_side_angstrom": 14.457, "positions_angstrom": {"Sb": [[11.528, 10.362, 0.197], [0.297, 9.203, 12.622], [5.21, 0.803, 11.189], [13.781, 14.241, 10.524], [12.237, 9.944, 10.311], [5.004, 5.027, 1.927], [0.568, 9.168, 7.379], [12.806, 2.408, 6.105], [6.585, 6.981, 11.15], [12.051, 13.718, 3.853], [5.919, 8.692, 2.14], [7.211, 4.648, 7.641], [14.048, 6.506, 1.702], [9.691, 11.264, 3.405], [5.064, 6.728, 5.773], [7.473, 3.814, 13.563], [1.493, 14.315, 6.317], [6.614, 12.37, 13.861], [8.963, 0.5, 1.568], [10.211, 7.247, 11.388], [11.298, 11.992, 7.477], [2.822, 11.741, 14.398], [6.849, 9.307, 8.288], [10.534, 13.357, 12.483], [1.207, 13.916, 3.37], [11.304, 4.774, 8.702], [8.498, 3.706, 3.725], [2.396, 9.2, 4.253], [13.629, 6.662, 5.347], [2.365, 6.566, 10.248], [1.972, 14.238, 11.702], [4.058, 3.047, 5.861], [14.346, 4.103, 12.34], [10.471, 8.288, 6.922], [12.922, 1.131, 0.386], [2.468, 1.644, 0.115], [7.868, 12.885, 9.199], [6.712, 12.172, 5.54], [8.785, 2.13, 10.555], [11.268, 3.855, 2.668], [1.557, 2.946, 9.033], [4.939, 14.448, 2.886]], "Se": [[10.331, 13.979, 9.896], [0.99, 2.463, 6.003], [1.835, 9.048, 9.652], [12.482, 8.128, 13.612], [12.927, 14.31, 6.443], [3.419, 12.317, 3.158], [9.699, 10.871, 12.801], [5.524, 11.586, 7.835], [13.709, 11.445, 8.746], [6.844, 3.928, 10.968], [2.109, 7.258, 5.935], [11.546, 5.978, 1.254], [14.431, 4.828, 3.687], [4.909, 7.563, 8.213], [2.253, 11.657, 11.816], [11.037, 6.201, 5.345], [6.847, 0.943, 9.095], [12.632, 2.541, 8.72], [13.42, 1.372, 3.117], [12.367, 7.78, 8.799], [3.941, 3.798, 8.367], [8.529, 6.863, 9.346], [5.701, 12.713, 11.373], [7.721, 6.465, 5.839], [9.478, 1.22, 4.046], [0.914, 14.023, 0.359], [7.616, 12.542, 2.412], [10.607, 2.636, 0.473], [3.738, 7.46, 1.588], [0.301, 3.376, 0.428], [8.708, 13.444, 6.683], [9.404, 3.246, 7.702], [3.064, 1.883, 2.668], [9.904, 10.433, 9.117], [4.966, 4.51, 13.814], [2.245, 3.326, 11.619], [4.985, 14.327, 0.182], [9.857, 9.207, 1.837], [11.928, 10.091, 5.695], [6.923, 2.773, 1.912], [2.072, 10.936, 6.228], [4.093, 0.43, 5.96], [13.018, 12.525, 12.346], [12.837, 1.789, 11.993], [6.624, 2.705, 5.911], [10.976, 4.753, 11.341], [6.438, 9.602, 10.802], [3.247, 0.121, 9.453], [11.118, 13.397, 1.157], [13.924, 11.966, 3.405], [0.38, 5.359, 9.063], [0.995, 9.932, 0.553], [13.728, 8.453, 3.436], [7.843, 1.159, 12.889], [8.285, 7.04, 13.163], [7.213, 6.374, 2.169], [5.103, 10.256, 14.059], [8.164, 9.987, 5.085], [1.457, 6.828, 12.726], [5.059, 9.171, 4.767]]}}, "structure_relaxed_by_dft": {"cubic_cell_side_angstrom": 14.66, "positions_angstrom": {"Sb": [[11.622, 10.504, 0.136], [0.294, 9.497, 12.777], [5.304, 0.709, 11.378], [14.1, 14.449, 10.681], [12.37, 10.098, 10.373], [5.131, 5.189, 1.948], [0.603, 9.262, 7.464], [12.925, 2.615, 6.198], [6.665, 7.086, 11.303], [12.198, 13.87, 3.987], [6.177, 8.852, 2.038], [7.224, 4.809, 7.693], [14.015, 6.548, 1.508], [9.854, 11.394, 3.417], [5.216, 6.981, 5.702], [7.575, 3.862, 13.797], [1.351, 14.624, 6.422], [6.867, 12.542, 14.164], [9.112, 0.478, 1.636], [10.305, 7.276, 11.589], [11.555, 11.985, 7.362], [2.861, 11.873, 0.118], [6.979, 9.341, 8.368], [10.717, 13.56, 12.557], [1.218, 14.037, 3.516], [11.237, 4.869, 8.841], [8.668, 3.741, 3.639], [2.515, 9.527, 4.427], [13.803, 6.834, 5.173], [2.33, 6.706, 10.417], [2.082, 14.28, 11.89], [3.971, 3.065, 6.098], [14.549, 3.983, 12.716], [10.658, 8.24, 7.024], [13.052, 0.915, 0.506], [2.567, 1.435, 0.176], [8.081, 13.095, 9.328], [6.903, 12.382, 5.693], [8.804, 2.199, 10.746], [11.353, 3.93, 2.56], [1.482, 3.089, 9.246], [4.966, 14.642, 3.022]], "Se": [[10.523, 14.202, 10.027], [0.912, 2.607, 6.126], [1.805, 9.179, 9.768], [12.657, 8.317, 13.784], [12.95, 0.061, 6.477], [3.47, 12.496, 3.371], [9.878, 11.065, 12.841], [5.77, 11.712, 7.97], [13.847, 11.603, 8.79], [6.922, 3.993, 11.184], [2.109, 7.49, 5.964], [11.437, 6.116, 1.248], [14.571, 4.959, 3.551], [4.943, 7.706, 8.189], [2.471, 11.712, 12.128], [11.23, 6.205, 5.428], [6.916, 0.915, 9.268], [12.641, 2.695, 8.766], [13.57, 1.264, 3.097], [12.517, 7.857, 8.997], [3.931, 3.711, 8.628], [8.641, 6.949, 9.514], [5.874, 12.861, 11.726], [7.808, 6.643, 5.878], [9.638, 1.256, 4.071], [1.063, 13.958, 0.275], [7.834, 12.824, 2.598], [10.93, 2.544, 0.388], [3.975, 7.641, 1.53], [0.412, 3.168, 0.516], [8.865, 13.707, 6.854], [9.364, 3.352, 7.788], [3.08, 1.819, 2.722], [10.092, 10.644, 9.087], [5.074, 4.544, 14.056], [2.254, 3.494, 11.798], [5.097, 14.414, 0.333], [9.849, 9.406, 1.722], [12.108, 9.979, 5.718], [7.007, 2.783, 1.9], [2.131, 11.132, 6.471], [4.013, 0.465, 6.144], [13.235, 12.765, 12.474], [13.159, 1.854, 12.042], [6.552, 2.915, 5.999], [11.041, 4.762, 11.495], [6.581, 9.688, 10.883], [3.393, 14.606, 9.662], [11.235, 13.54, 1.222], [14.103, 12.104, 3.812], [0.367, 5.493, 9.174], [0.902, 10.147, 0.559], [13.801, 8.536, 3.201], [7.934, 1.216, 13.062], [8.331, 7.123, 13.32], [7.39, 6.433, 2.094], [5.507, 10.354, 14.349], [8.356, 10.212, 5.206], [1.55, 7.192, 12.877], [5.184, 9.436, 4.794]]}}, "run_times": ["melt and quench on a learned NEP in LAMMPS, and an anneal on PET-MAD-S 1.6, 6 runs (98 to 102 atoms): 839 to 1,061 s each on 4 vCPUs (AMD EPYC).", "r²SCAN+rVV10 relaxation in VASP, 5 runs (98 to 102 atoms): 662 to 2,339 s each on 16 vCPUs (AMD EPYC).", "r²SCAN response to a field in VASP, 3 runs (98 to 102 atoms): 896 to 1,610 s each on 16 vCPUs (AMD EPYC, Intel Xeon).", "r²SCAN+rVV10 force constants in VASP, 3 runs (98 to 102 atoms): 415 to 604 s each on 16 vCPUs (AMD EPYC).", "r²SCAN+rVV10 elastic constants in VASP, 4 runs (98 to 102 atoms): 655 to 1,092 s each on 16 vCPUs (AMD EPYC, Intel Xeon).", "HSE06 levels in VASP, 3 runs (98 to 102 atoms): 147 to 196 s each on 16 vCPUs (AMD EPYC, Intel Xeon).", "r²SCAN optical spectrum in VASP, 3 runs (98 to 102 atoms): 347 to 614 s each on 16 vCPUs (AMD EPYC, Intel Xeon).", "r²SCAN+rVV10 elastic constants in VASP, with no result: 1,544 s on 16 vCPUs (AMD EPYC)."]}